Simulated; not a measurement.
{"material": "amorphous SiO₂/largely crystalline HfO₂ with an oxide layer of 50% Ba and 50% Yb", "family": "dipole layers between amorphous silica and largely crystalline hafnia", "design": {"dopant": "Ba", "codopant": "Yb", "share": 50}, "added_cations_1e14_per_cm2": {"Ba": 3.63, "Yb": 3.63}, "method": "Learned potentials made this structure. NEP89 quenched the two films, and PET-MAD relaxed them, and then, with every mass set to 25 u, melted the middle of the stack at 5000 K, held it at 3200 K for 4.5 ps, cooled it to 1400 K in 9 ps and then to 100 K, and relaxed it. r²SCAN in VASP at 420 eV (PAW, Γ point, dipole correction) then relaxed it for up to 12 steps, towards 0.12 eV/Å. Atoms tagged 0 stayed where the potentials put them, and those tagged 2 moved as one body. A threshold shift is the vacuum step of a blank, which is the same stack with a layer of HfO₂, less this stack's. The learned potential is poor for open 4f shells, so it melted Lu in place of Yb, and only the DFT relaxation tells the two apart. There Yb is trivalent, with its 4f electrons held in the core, so their levels are left out of the gap. Our DFT code has no PAW file of Eu, Gd or Yb with 4f in the core, so VASP calculated these cells. The undoped ones are our DFT code's.", "check_against_measurements": "This method missed its check: for six elements, differences between mean shifts were 0.32 V off, where 0.25 was allowed and predicting no change gives 0.44. That supports a large change's direction, and not its size. The other quantities are unchecked. No measured shift was compared for Ba. No measured shift was compared for Yb.", "limits": "There is no silicon channel, gate metal or fixed charge, and the layer was put at the interface by hand. The potentials have no explicit long-range electrostatics. PET-MAD's energies favour large dipoles more than r²SCAN's do, so it probably exaggerates differences between layers. The slab's free faces can set its gap. The melt's height is fixed by an assumed volume for each oxide, which the added thickness mostly repeats.", "note": "This is one small glass. Its step scatters from glass to glass by 0.6 to 1.2 V, depending on the layer, so only the mean of many is a prediction. A state's shares are of its weight inside VASP's PAW spheres, and another division would give other shares.", "zero_of_the_shifts": "The blank only adds HfO₂ to HfO₂, which should shift nothing, yet its vacuum step lies 0.26 ± 0.05 V from that of the stack with no layer, for an unknown cause. So the zero of these shifts is unsure by about that much, and those from the blank were mostly more negative than the measured ones.", "threshold_shift_of_all_cells_V": {"mean": -0.922, "standard_error": 0.08, "cells": 127, "mean_from_the_stack_with_no_layer": -0.654}, "r2SCAN": {"vacuum_step_hafnia_less_silica_eV": 0.134, "slab_gap_eV": 3.808, "highest_filled_state_shares": {"Si": 0.0, "O": 0.93, "Hf": 0.06, "Ba": 0.0, "Yb": 0.01}, "lowest_empty_state_shares": {"Si": 0.34, "O": 0.57, "Hf": 0.01, "Ba": 0.01, "Yb": 0.07}, "threshold_shift_V": -1.66, "largest_force_left_eV_per_angstrom": 0.445, "dopants": {"Ba": {"effective_coordination_number": 5.15, "oxygen_bond_angstrom": 2.685, "share_of_its_oxygens_on_Si": 0.74, "share_of_its_oxygens_on_Hf": 0.37}, "Yb": {"effective_coordination_number": 4.65, "oxygen_bond_angstrom": 2.174, "share_of_its_oxygens_on_Si": 0.67, "share_of_its_oxygens_on_Hf": 0.39}}, "Si_O_Si_bridges": 39, "oxygens_on_one_Si": 18, "O_O_bonds": 0}, "structure_from_the_learned_potentials": {"cell_angstrom": [10.5, 10.5, 30.0], "elements": "Si Si O O Si O Si O Si Si O O O O O O Si O O Si O O Si O O O O O Si O O O O Si O O Si Si O O Si O Si Si O O Si Si O O O O O O Si O O O O O O O Si O O Si O Si Si O O Si O O O Hf Hf O Hf Hf O Hf Hf O O O O O O Hf O O O O O O O O O Hf Hf O O O Hf Hf O O O Hf O O O O Hf O Hf O O Hf Hf O Hf Hf Hf Hf O O O O O Hf O Hf O O O O O Hf O O O Hf Ba Ba Yb Ba O O O O Yb O Yb O O Ba Yb O O O", "tags": "101011110001111000100001101100000001100111100011101010011100011000010001112212221112122122111221222121121112122221211122121121211122221121211122111111111111111111", "positions_angstrom": [[0.486, 4.593, 13.64], [3.743, 7.962, 6.491], [6.515, 6.738, 10.84], [6.683, 7.696, 8.386], [7.016, 7.051, 12.373], [1.198, 7.708, 9.921], [4.865, 9.045, 12.074], [2.724, 5.66, 9.619], [7.82, 4.75, 7.544], [2.595, 2.684, 7.82], [5.491, 1.182, 6.657], [5.254, 0.144, 18.24], [3.507, 7.178, 14.111], [3.875, 8.076, 11.293], [5.604, 10.066, 11.008], [7.615, 5.301, 9.062], [2.109, 6.927, 8.8], [10.08, 1.79, 8.657], [6.811, 5.832, 13.363], [6.416, 6.373, 9.27], [4.412, 10.348, 8.619], [3.906, 3.559, 8.14], [4.159, 0.345, 7.083], [6.126, 8.35, 12.853], [4.016, 9.683, 13.364], [9.396, 4.462, 7.381], [2.068, 9.089, 15.08], [4.141, 1.583, 10.745], [6.806, 7.455, 6.774], [1.114, 6.364, 7.668], [6.284, 1.548, 9.154], [2.072, 2.208, 9.257], [2.573, 7.153, 5.639], [4.028, 4.717, 9.261], [5.128, 5.672, 8.608], [0.403, 1.506, 11.211], [0.013, 8.868, 9.596], [6.64, 1.864, 7.588], [7.368, 5.939, 6.519], [0.856, 3.216, 14.453], [9.602, 8.817, 12.454], [3.406, 3.09, 12.924], [4.372, 9.4, 17.573], [9.496, 8.738, 6.846], [3.752, 9.564, 6.191], [1.523, 3.654, 7.147], [3.579, 8.735, 14.692], [0.782, 1.29, 9.697], [4.518, 4.138, 10.69], [0.493, 5.216, 5.451], [5.978, 1.239, 14.846], [6.892, 3.44, 7.311], [9.221, 10.092, 13.337], [9.544, 8.254, 8.407], [1.056, 6.641, 6.076], [9.681, 4.489, 12.72], [8.554, 7.561, 12.589], [0.915, 10.186, 9.285], [3.296, 7.754, 8.055], [2.926, 1.389, 6.93], [8.011, 1.134, 7.191], [9.559, 9.139, 10.834], [4.423, 2.854, 11.736], [10.473, 7.84, 5.894], [5.292, 7.533, 6.158], [9.605, 1.288, 7.163], [10.063, 10.273, 6.781], [5.107, 0.615, 9.883], [0.107, 3.94, 6.443], [7.954, 8.522, 6.304], [10.096, 2.412, 6.054], [6.255, 2.609, 14.07], [3.756, 2.496, 19.449], [5.469, 9.245, 20.863], [1.874, 4.042, 22.732], [8.594, 0.541, 24.114], [8.099, 3.682, 18.077], [4.592, 7.547, 22.538], [3.347, 0.543, 24.123], [6.008, 2.293, 23.013], [5.816, 5.802, 20.883], [1.644, 9.149, 19.108], [1.887, 1.871, 19.072], [9.845, 4.045, 22.528], [0.693, 2.192, 20.897], [9.844, 0.544, 22.532], [4.643, 2.297, 24.49], [1.17, 3.874, 18.998], [4.593, 0.547, 22.536], [0.761, 5.793, 23.014], [0.657, 5.722, 20.863], [8.293, 9.825, 20.424], [8.944, 5.016, 19.253], [9.842, 7.544, 22.529], [1.873, 7.545, 22.733], [5.456, 3.829, 14.809], [9.891, 2.296, 24.488], [7.451, 9.294, 24.537], [7.45, 5.789, 24.542], [4.769, 0.568, 20.278], [6.008, 9.293, 23.016], [2.614, 4.79, 15.975], [2.817, 0.191, 20.101], [2.2, 2.294, 24.549], [9.134, 8.082, 20.568], [9.682, 0.672, 20.41], [7.869, 7.434, 19.201], [2.202, 9.294, 24.548], [0.374, 9.387, 20.927], [3.346, 7.544, 24.125], [7.123, 0.543, 22.722], [4.593, 4.051, 22.538], [1.873, 0.544, 22.735], [2.663, 7.736, 20.193], [0.76, 2.293, 23.017], [5.828, 2.221, 20.923], [0.847, 3.836, 16.502], [3.638, 5.413, 19.505], [9.892, 9.29, 24.488], [8.597, 7.54, 24.115], [10.194, 3.978, 20.421], [7.45, 2.291, 24.537], [5.026, 4.008, 20.153], [4.655, 7.412, 20.269], [0.759, 9.293, 23.017], [1.764, 6.071, 19.09], [7.123, 4.043, 22.723], [2.027, 7.57, 17.722], [7.927, 5.316, 16.75], [0.41, 0.389, 18.837], [7.12, 7.541, 22.73], [3.346, 4.043, 24.124], [9.892, 5.791, 24.485], [8.596, 4.041, 24.113], [0.375, 5.687, 17.455], [8.87, 2.449, 19.678], [4.643, 5.794, 24.5], [9.448, 3.067, 16.771], [2.2, 5.794, 24.544], [9.021, 6.711, 17.778], [5.908, 2.597, 12.409], [9.502, 7.966, 16.314], [4.645, 9.296, 24.494], [6.006, 5.791, 23.021], [7.515, 9.765, 15.221], [1.366, 0.804, 13.618], [2.182, 7.188, 12.109], [4.482, 2.369, 16.783], [10.445, 5.505, 14.921], [4.653, 9.066, 15.931], [1.796, 5.31, 12.982], [7.842, 2.933, 14.042], [3.677, 4.907, 14.244], [0.612, 8.318, 12.765], [0.991, 7.307, 15.889], [1.894, 2.224, 17.107], [2.863, 9.985, 17.664], [8.555, 2.602, 11.518], [8.26, 4.912, 14.595], [6.135, 3.667, 18.522], [10.466, 7.701, 19.116], [4.803, 8.082, 18.401]]}, "structure_after_r2SCAN": {"cell_angstrom": [10.5, 10.5, 30.0], "elements": "Si Si O O Si O Si O Si Si O O O O O O Si O O Si O O Si O O O O O Si O O O O Si O O Si Si O O Si O Si Si O O Si Si O O O O O O Si O O O O O O O Si O O Si O Si Si O O Si O O O Hf Hf O Hf Hf O Hf Hf O O O O O O Hf O O O O O O O O O Hf Hf O O O Hf Hf O O O Hf O O O O Hf O Hf O O Hf Hf O Hf Hf Hf Hf O O O O O Hf O Hf O O O O O Hf O O O Hf Ba Ba Yb Ba O O O O Yb O Yb O O Ba Yb O O O", "tags": "101011110001111000100001101100000001100111100011101010011100011000010001112212221112122122111221222121121112122221211122121121211122221121211122111111111111111111", "positions_angstrom": [[0.394, 4.56, 13.332], [3.743, 7.962, 6.491], [6.448, 6.738, 10.824], [6.683, 7.696, 8.386], [6.931, 7.032, 12.357], [1.188, 7.713, 9.904], [4.798, 9.009, 11.95], [2.715, 5.65, 9.598], [7.82, 4.75, 7.544], [2.595, 2.684, 7.82], [5.491, 1.182, 6.657], [5.086, 0.139, 17.973], [3.383, 7.174, 13.918], [3.826, 8.059, 11.12], [5.629, 10.048, 10.97], [7.615, 5.301, 9.062], [2.109, 6.927, 8.8], [10.08, 1.79, 8.657], [6.759, 5.789, 13.312], [6.416, 6.373, 9.27], [4.412, 10.348, 8.619], [3.906, 3.559, 8.14], [4.159, 0.345, 7.083], [5.985, 8.297, 12.823], [3.877, 9.679, 13.16], [9.396, 4.462, 7.381], [1.951, 9.11, 14.859], [4.077, 1.538, 10.678], [6.806, 7.455, 6.774], [1.114, 6.364, 7.668], [6.284, 1.548, 9.154], [2.072, 2.208, 9.257], [2.573, 7.153, 5.639], [4.028, 4.717, 9.261], [5.128, 5.672, 8.608], [0.44, 1.417, 11.192], [0.022, 8.876, 9.577], [6.64, 1.864, 7.588], [7.368, 5.939, 6.519], [0.73, 3.221, 14.212], [9.535, 8.817, 12.421], [3.328, 3.022, 12.863], [4.205, 9.406, 17.304], [9.496, 8.738, 6.846], [3.752, 9.564, 6.191], [1.523, 3.654, 7.147], [3.453, 8.735, 14.49], [0.799, 1.269, 9.672], [4.477, 4.114, 10.685], [0.493, 5.216, 5.451], [5.824, 1.169, 14.713], [6.892, 3.44, 7.311], [9.169, 10.134, 13.243], [9.544, 8.254, 8.407], [1.056, 6.641, 6.076], [9.594, 4.36, 12.426], [8.433, 7.619, 12.53], [0.936, 10.173, 9.217], [3.296, 7.754, 8.055], [2.926, 1.389, 6.93], [8.011, 1.134, 7.191], [9.571, 9.175, 10.807], [4.353, 2.797, 11.679], [10.473, 7.84, 5.894], [5.292, 7.533, 6.158], [9.605, 1.288, 7.163], [10.063, 10.273, 6.781], [5.109, 0.609, 9.87], [0.107, 3.94, 6.443], [7.954, 8.522, 6.304], [10.096, 2.412, 6.054], [6.157, 2.532, 13.953], [3.503, 2.505, 19.114], [5.208, 9.249, 20.507], [1.611, 4.046, 22.339], [8.331, 0.545, 23.721], [7.843, 3.722, 17.748], [4.33, 7.551, 22.146], [3.084, 0.547, 23.73], [5.745, 2.297, 22.62], [5.575, 5.798, 20.511], [1.417, 9.168, 18.752], [1.65, 1.864, 18.721], [9.582, 4.049, 22.135], [0.45, 2.2, 20.508], [9.581, 0.548, 22.139], [4.38, 2.3, 24.097], [0.924, 3.87, 18.583], [4.33, 0.551, 22.143], [0.498, 5.797, 22.621], [0.439, 5.706, 20.478], [8.063, 9.864, 19.981], [8.713, 5.032, 18.917], [9.579, 7.548, 22.136], [1.61, 7.549, 22.34], [5.364, 3.778, 14.647], [9.628, 2.3, 24.095], [7.188, 9.298, 24.144], [7.188, 5.793, 24.15], [4.508, 0.58, 19.963], [5.745, 9.297, 22.623], [2.492, 4.734, 15.771], [2.561, 0.206, 19.756], [1.938, 2.297, 24.156], [8.887, 8.125, 20.201], [9.455, 0.687, 20.019], [7.64, 7.452, 18.86], [1.939, 9.298, 24.155], [0.123, 9.417, 20.548], [3.083, 7.547, 23.732], [6.86, 0.547, 22.329], [4.33, 4.055, 22.145], [1.61, 0.547, 22.342], [2.417, 7.755, 19.826], [0.497, 2.297, 22.624], [5.575, 2.236, 20.553], [0.678, 3.885, 16.228], [3.387, 5.43, 19.18], [9.629, 9.293, 24.095], [8.334, 7.544, 23.722], [9.977, 3.991, 20.034], [7.187, 2.295, 24.144], [4.769, 4.021, 19.804], [4.399, 7.401, 19.942], [0.496, 9.296, 22.624], [1.543, 6.121, 18.726], [6.86, 4.047, 22.33], [1.781, 7.628, 17.363], [7.667, 5.379, 16.487], [0.183, 0.388, 18.45], [6.857, 7.545, 22.337], [3.083, 4.047, 23.731], [9.629, 5.794, 24.092], [8.333, 4.044, 23.72], [0.169, 5.738, 17.105], [8.661, 2.462, 19.252], [4.38, 5.798, 24.107], [9.21, 3.276, 16.366], [1.937, 5.798, 24.151], [8.82, 6.718, 17.481], [5.837, 2.503, 12.299], [9.267, 7.96, 15.987], [4.382, 9.3, 24.101], [5.743, 5.795, 22.628], [7.352, 9.66, 15.085], [1.359, 0.852, 13.586], [2.129, 7.191, 12.022], [4.263, 2.307, 16.53], [10.354, 5.519, 14.584], [4.538, 9.065, 15.683], [1.745, 5.264, 12.727], [7.747, 2.812, 13.923], [3.6, 4.898, 14.1], [0.48, 8.175, 12.774], [0.736, 7.375, 15.528], [1.646, 2.175, 16.755], [2.704, 10.014, 17.362], [8.526, 2.226, 11.559], [8.23, 4.777, 14.46], [5.895, 3.686, 18.19], [10.236, 7.704, 18.785], [4.58, 8.054, 18.09]]}, "run_times": ["melt and quench of 2 cells with the learned potential PET-MAD, 64 runs (162 atoms): 2,030 to 5,521 s each on 4 vCPUs (AMD EPYC, Intel Xeon).", "r²SCAN relaxation in VASP, 128 runs (162 atoms): 865 to 6,816 s each on 16 vCPUs (AMD EPYC, Intel Xeon).", "HSE06 single point in VASP, 4 runs (162 atoms): 1,138 to 2,024 s each on 16 vCPUs (AMD EPYC, Intel Xeon)."]}